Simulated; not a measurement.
{"formula": "YGaIrO6", "space_group": "P-31c", "property": "magnetocrystalline anisotropy and orbital moments", "method": {"name": "r²SCAN with spin–orbit coupling, in the projected form, by second variation", "program": "dft", "known_error": "Our tests hardly cover such a crystal, and so don't give its error. r²SCAN has no unique form for spins that can tilt. On 60 random magnets with small cells, in the DFT code but with older PAW data and coarser k-meshes, the spin–orbit part in its multicollinear form, which we trust less, differed from the projected form's by a median of 21%, and had the other sign for 6. In the projected form, second variation came within 10% of self-consistent runs for 56 of the 58 of those that had both."}, "notes": ["These values belong to the calculated collinear order, which may well not be the real one, and another order would have others.", "With so heavy an element, second variation can be a third off a self-consistent result.", "With 4d and 5d ions we have set three insulators against measurements, whose sizes are uncertain by a factor of two or three. For SrRu₂O₆ and NaOsO₃ r²SCAN gave the measured easy axis, but a smaller size, by up to about five times, or fifteen with canting left out. For (NH₄)₂ReF₆, with rubidium standing in for its ammonium, it gave about twice the size that a powder's susceptibility suggests, and the other sign.", "The anisotropy is for 0 K, and includes the dipolar energy. We haven't tested the orbital moments against measurements.", "The remaining notes are on the crystal's structure and ground state.", "The magnetic orders were compared without spin–orbit coupling, which is strong on Ir, and can change which is lowest.", "r²SCAN can choose the wrong magnetic order, or give one to a crystal that really has none."], "caution": "The crystal's structure or ground state is in some doubt; see the notes after the results.", "values": {"anisotropy_constant_MJ_per_m3": 8.35, "anisotropy_energy_meV_per_magnetic_atom": 5.7, "easy_axis": "[0.41 0 1]", "hard_axis": "[120]", "direction_is_clear_of_the_known_error": null, "orbital_moments_μB": {"spins along [0.41 0 1]": {"Ir": -0.024, "O": 0.011}, "spins along [1 0 −0.11]": {"Ir": -0.005, "O": 0.011}}}, "structure": {"cell": {"a": 5.103, "c": 9.691}, "sites": [["Y", "2b", 0, 0, 0], ["Ga", "2c", "1/3", "2/3", 0.25], ["Ir", "2d", "2/3", "1/3", 0.25], ["O", "12i", 0.0074, 0.364, 0.6407]], "relaxed_in": "r²SCAN", "starting_structure": "a calculated one from the Alexandria database"}, "ground_state": {"method": "r²SCAN", "program": "dft", "energy_above_hull_meV_per_atom": 34, "magnetic_order": "antiferromagnetic", "kind_of_order_is_decided_in_this_method": null}, "notes_on_the_results": {"notes": ["In the calculated order, spins are opposed in 2/3 of the Ir–Ir pairs at 5.10 Å and in 1/3 at 5.67 Å. The real crystal's pattern can be another.", "These values may be far off, even in sign, since it is an insulator whose Ir has a d orbital of the minority spin that is 52% full.", "Spin–orbit coupling is added to the collinear state by second variation. In r²SCAN the spin moments within atomic spheres are Ir ±1.11; O ±0.18 and ±0.15 μB. Without spin–orbit coupling, and on a rough k-mesh, the gap is about 0.6 eV.", "The easiest direction comes out as [0.41 0 1]. Spins along [1 0 −0.11] cost 5.70 meV per magnetic atom more, and along [120], the hardest, 6.13. The barrier between the first two is K = 8.35 MJ/m³, to within about 0.02 from the k-points and their smearing. The order has less symmetry than the crystal, and this is for the domain whose spins are reversed by the shortest step along [110] and kept by that along a.", "In meV per magnetic atom, the energy along [1 0 −0.11] less that along [0.41 0 1] is made of +5.70 from spin–orbit coupling in second variation and +0.00 from the dipolar fields between the atoms (without a sample's shape). Half the change in each element's spin–orbit energy is Y −0.12, Ga +0.05, Ir +4.82, O +0.09. That splits what two elements cause together equally between them, and would add up to the first part if second order were exact.", "Orbital moments are means over a site's atoms, projected on orthogonalised (Löwdin) atomic orbitals, in second variation, and positive where parallel to the atom's spin.", "The dipolar part is summed over the spin density of the run without spin–orbit coupling. It leaves out each atom's field on itself, taking an atom to be all the points that lie nearest to it.", "In its projected form, r²SCAN sees the spin density only along the direction that is being tested, so a tilt of the spins away from that direction has no exchange field.", "The finest k-mesh has 360 points, with a smearing of 0.05 eV. The directions are compared by their free energies at that smearing. The PAW data and the cutoff, of 627 eV, are the defaults of the DFT code.", "The remaining notes are on the crystal's structure and ground state.", "The magnetic order is undecided, since the states that were compared may fill their orbitals differently.", "Without a U, the gap in r²SCAN of a compound with moments on an open d shell can be several times too narrow.", "Whether the kind of magnetic order is decided isn't given."]}, "run_times": {"this_property": ["r²SCAN single point (36 atoms, 45 k-points, spin-polarised): 70 s on 8 vCPUs (Intel Xeon).", "NumPy and SciPy, dipolar sum over the spin density: 47 s on 8 vCPUs (Intel Xeon).", "r²SCAN single point with force-theorem magnetic anisotropy, continued from the converged state (36 atoms, 45 k-points, 360-point k-mesh for the non-self-consistent bands, spin-polarised): 14 min on 8 vCPUs (Intel Xeon).", "Together these used 2.1 vCPU-hours."]}}